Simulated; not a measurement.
{"formula": "Ca2MnPt7P3", "space_group": "I-4m2", "property": "magnetic moments under pressure", "method": {"name": "r²SCAN, from cells of slightly less and more volume with the shape and atoms relaxed, at 0 K", "program": "dft", "known_error": "In our tests of r²SCAN on three strongly magnetic metals, the net moment's fall with pressure was within 12% of the measured one in two of them, but three times too small in YFe₂, and in 29 crystals whose d ln m/d ln V was 1 or more, another meta-GGA found no magnetic order in half, and typically differed by a factor of two in the rest."}, "notes": ["The values leave out spin–orbit coupling.", "The remaining notes are on the crystal's structure and ground state.", "r²SCAN can give a metal moments that are too large, or that the real one lacks, and can choose the wrong order."], "caution": "The crystal's structure or ground state is in some doubt; see the notes after the results.", "values": {"log_moment_slope_with_log_volume": 0.18, "hydrostatic_bulk_modulus_GPa": 164}, "structure": {"cell": {"a": 4.028, "c": 26.874}, "sites": [["Ca", "4e", 0, 0, 0.1656], ["Mn", "2a", 0, 0, 0], ["Pt", "2b", 0, 0, 0.5], ["Pt", "4e", 0, 0, 0.2929], ["Pt", "4f", 0, 0.5, 0.0729], ["Pt", "4f", 0, 0.5, 0.5742], ["P", "2c", 0, 0.5, 0.25], ["P", "4e", 0, 0, 0.3777]], "relaxed_in": "r²SCAN", "starting_structure": "a guess, made by putting other elements into another crystal's structure, and relaxing or resizing it with learned potentials"}, "ground_state": {"method": "r²SCAN", "program": "dft", "energy_above_hull_meV_per_atom": 0, "magnetic_order": "ferromagnetic", "kind_of_order_is_decided_in_this_method": false}, "notes_on_the_results": {"notes": ["With 2% less and more volume (steps of 0.02 in ln V), and the shape and atoms relaxed, in the same magnetic order, the pressure changes by +3.44 and −3.11 GPa, which is a bulk modulus of 164 GPa. Each 1% of volume changes a by 0.36% and c by 0.29%.", "The integral of the spin density's size, which is 0.41 μB per atom, changes by −0.37% when squeezed and by +0.35% when stretched, so d ln m/d ln V is 0.18. The net moment changes by −0.012 and +0.010 μB per formula unit.", "The remaining notes are on the crystal's structure and ground state.", "The magnetic order is undecided, since the lowest states are too close to rank with confidence."]}, "run_times": {"this_property": ["r²SCAN relaxation in a fixed cell, 5 runs (13 atoms, 400 k-points, spin-polarised): from 21 s (2 steps) to 64 s (4 steps) on 16 vCPUs, summing to 3.6 min."]}}